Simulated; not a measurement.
{"formula": "K4PbF6", "space_group": "R-3c", "property": "infrared spectrum", "method": {"name": "r²SCAN, from the harmonic vibrations at Γ and the Born charges", "program": "dft", "known_error": "In our tests of r²SCAN on 200 measured infrared and Raman lines of 41 crystals, half of the frequencies were within 1.6% and nine in ten within 7%, soft ones worst, but no intensity was compared with a measurement."}, "notes": ["By symmetry, the optical modes are 4A1g + 10Eg, seen in Raman spectra alone; 6A2u + 11Eu, seen in infrared spectra alone; and 5A1u + 6A2g, seen in neither.", "Only a few kinds of bond are examined in naming a mode's motion, so it may also stretch others.", "The lines are at their harmonic, transverse frequencies, and a negative one is imaginary. Stability away from Γ wasn't calculated. Intensities are areas, averaged over directions and for a mole of the formula as it's written. A relative one has the largest as 100, and is null where symmetry forbids the line. Brackets give the direction of the field that is absorbed. Only the main shares of the kinetic energy are given.", "The values leave out spin–orbit coupling.", "The remaining notes are on the crystal's structure and ground state.", "Without spin–orbit coupling, the gap in r²SCAN of a halide of Tl or Pb is typically about 10% too narrow.", "With spin–orbit coupling a gap in r²SCAN is usually too narrow, so it needn't be nearer the real one than the gap without."], "caution": "Some of these results are doubtful; see the notes after them.", "values": {"infrared_active_lines": 17, "strongest_line_cm-1": 189, "its_intensity_km_per_mol": 691, "total_intensity_km_per_mol": 2167, "highest_polar_longitudinal_frequency_cm-1": 348, "lines": [{"frequency_cm-1": -7, "symmetry": "A2u (∥ c)", "relative_intensity": 0, "raman_active": false, "kinetic_energy": "F 84%"}, {"frequency_cm-1": 8, "symmetry": "Eu (⊥ c)", "relative_intensity": 0, "raman_active": false, "kinetic_energy": "F 41%, K 30%, Pb 29%"}, {"frequency_cm-1": 24, "symmetry": "Eu (⊥ c)", "relative_intensity": 4, "raman_active": false, "kinetic_energy": "F 58%, Pb 36%"}, {"frequency_cm-1": 42, "symmetry": "Eg", "relative_intensity": null, "raman_active": true, "kinetic_energy": "K 55%, F 45%"}, {"frequency_cm-1": 45, "symmetry": "A1u", "relative_intensity": null, "raman_active": false, "kinetic_energy": "F 45%, Pb 35%, K 19%"}, {"frequency_cm-1": 75, "symmetry": "A2u (∥ c)", "relative_intensity": 0, "raman_active": false, "kinetic_energy": "K 59%, F 35%"}, {"frequency_cm-1": 76, "symmetry": "Eu (⊥ c)", "relative_intensity": 4, "raman_active": false, "kinetic_energy": "K 62%, F 36%"}, {"frequency_cm-1": 80, "symmetry": "A2g", "relative_intensity": null, "raman_active": false, "kinetic_energy": "F 78%, K 22%", "motion": "stretches K–F"}, {"frequency_cm-1": 84, "symmetry": "A1g", "relative_intensity": null, "raman_active": true, "kinetic_energy": "F 56%, K 44%", "motion": "stretches K–F"}, {"frequency_cm-1": 88, "symmetry": "Eg", "relative_intensity": null, "raman_active": true, "kinetic_energy": "K 60%, F 40%"}, {"frequency_cm-1": 93, "symmetry": "Eu (⊥ c)", "relative_intensity": 13, "raman_active": false, "kinetic_energy": "K 39%, Pb 31%, F 30%"}, {"frequency_cm-1": 97, "symmetry": "A2g", "relative_intensity": null, "raman_active": false, "kinetic_energy": "K 66%, F 34%"}, {"frequency_cm-1": 100, "symmetry": "A1u", "relative_intensity": null, "raman_active": false, "kinetic_energy": "F 51%, Pb 48%"}, {"frequency_cm-1": 101, "symmetry": "A2u (∥ c)", "relative_intensity": 3, "raman_active": false, "kinetic_energy": "F 47%, K 30%, Pb 23%"}, {"frequency_cm-1": 107, "symmetry": "Eu (⊥ c)", "relative_intensity": 17, "raman_active": false, "kinetic_energy": "F 53%, K 36%"}, {"frequency_cm-1": 110, "symmetry": "Eg", "relative_intensity": null, "raman_active": true, "kinetic_energy": "K 82%, F 18%", "motion": "stretches K–F"}, {"frequency_cm-1": 116, "symmetry": "A2u (∥ c)", "relative_intensity": 3, "raman_active": false, "kinetic_energy": "K 74%, F 17%"}, {"frequency_cm-1": 117, "symmetry": "A1g", "relative_intensity": null, "raman_active": true, "kinetic_energy": "K 56%, F 44%"}, {"frequency_cm-1": 126, "symmetry": "Eg", "relative_intensity": null, "raman_active": true, "kinetic_energy": "F 62%, K 38%", "motion": "stretches K–F"}, {"frequency_cm-1": 127, "symmetry": "Eu (⊥ c)", "relative_intensity": 3, "raman_active": false, "kinetic_energy": "F 54%, K 37%"}, {"frequency_cm-1": 130, "symmetry": "Eu (⊥ c)", "relative_intensity": 20, "raman_active": false, "kinetic_energy": "K 67%, F 17%, Pb 16%"}, {"frequency_cm-1": 130, "symmetry": "A2g", "relative_intensity": null, "raman_active": false, "kinetic_energy": "F 53%, K 47%"}, {"frequency_cm-1": 131, "symmetry": "Eg", "relative_intensity": null, "raman_active": true, "kinetic_energy": "K 68%, F 32%", "motion": "stretches K–F"}, {"frequency_cm-1": 136, "symmetry": "A2g", "relative_intensity": null, "raman_active": false, "kinetic_energy": "K 82%, F 18%", "motion": "stretches K–F"}, {"frequency_cm-1": 138, "symmetry": "A1u", "relative_intensity": null, "raman_active": false, "kinetic_energy": "K 71%, F 26%"}, {"frequency_cm-1": 143, "symmetry": "Eg", "relative_intensity": null, "raman_active": true, "kinetic_energy": "F 79%, K 21%"}, {"frequency_cm-1": 148, "symmetry": "Eu (⊥ c)", "relative_intensity": 5, "raman_active": false, "kinetic_energy": "K 56%, F 43%"}, {"frequency_cm-1": 165, "symmetry": "Eu (⊥ c)", "relative_intensity": 2, "raman_active": false, "kinetic_energy": "F 77%, K 22%", "motion": "stretches K–F"}, {"frequency_cm-1": 170, "symmetry": "Eg", "relative_intensity": null, "raman_active": true, "kinetic_energy": "K 58%, F 42%", "motion": "stretches K–F"}, {"frequency_cm-1": 179, "symmetry": "Eg", "relative_intensity": null, "raman_active": true, "kinetic_energy": "F 84%, K 16%"}, {"frequency_cm-1": 189, "symmetry": "A2u (∥ c)", "relative_intensity": 100, "raman_active": false, "kinetic_energy": "F 61%, K 37%", "motion": "stretches K–F"}, {"frequency_cm-1": 198, "symmetry": "A1g", "relative_intensity": null, "raman_active": true, "kinetic_energy": "F 100%", "motion": "stretches K–F"}, {"frequency_cm-1": 204, "symmetry": "A1u", "relative_intensity": null, "raman_active": false, "kinetic_energy": "F 90%", "motion": "stretches K–F"}, {"frequency_cm-1": 210, "symmetry": "Eu (⊥ c)", "relative_intensity": 94, "raman_active": false, "kinetic_energy": "F 83%"}, {"frequency_cm-1": 217, "symmetry": "A2g", "relative_intensity": null, "raman_active": false, "kinetic_energy": "K 82%, F 18%", "motion": "stretches K–F"}, {"frequency_cm-1": 231, "symmetry": "A2u (∥ c)", "relative_intensity": 10, "raman_active": false, "kinetic_energy": "K 54%, F 32%"}, {"frequency_cm-1": 234, "symmetry": "A1u", "relative_intensity": null, "raman_active": false, "kinetic_energy": "F 87%"}, {"frequency_cm-1": 261, "symmetry": "Eu (⊥ c)", "relative_intensity": 36, "raman_active": false, "kinetic_energy": "F 83%"}, {"frequency_cm-1": 293, "symmetry": "Eg", "relative_intensity": null, "raman_active": true, "kinetic_energy": "F 100%"}, {"frequency_cm-1": 312, "symmetry": "Eg", "relative_intensity": null, "raman_active": true, "kinetic_energy": "F 98%"}, {"frequency_cm-1": 363, "symmetry": "A2g", "relative_intensity": null, "raman_active": false, "kinetic_energy": "F 99%"}, {"frequency_cm-1": 365, "symmetry": "A1g", "relative_intensity": null, "raman_active": true, "kinetic_energy": "F 100%"}]}, "structure": {"cell": {"a": 10.589, "c": 13.118}, "sites": [["K", "6a", 0, 0, 0.25], ["K", "18e", 0.3578, 0, 0.25], ["Pb", "6b", 0, 0, 0], ["F", "36f", 0.0301, 0.1955, 0.3897]], "relaxed_in": "r²SCAN", "starting_structure": "a calculated one from the Materials Cloud three-dimensional crystals database, as copied in the data set Massive Atomic Diversity"}, "ground_state": {"method": "r²SCAN", "program": "dft", "energy_above_hull_meV_per_atom": 57, "magnetic_order": "none"}, "notes_on_the_results": {"notes": ["The second strongest line, at 210 cm⁻¹, is 94% as strong as the strongest, so a small error could make them change places.", "The Born charges, as means over directions and each element's atoms, are 1.17 for K, 2.71 for Pb and −1.23 for F. A line's dipole needn't follow from the mean Born charges, since their principal values run from −1.97 to −0.84 for F.", "The lowest vibration at Γ, at 7i cm⁻¹, is too near zero to tell whether the crystal would distort."]}, "run_times": {"this_property": ["r²SCAN DFPT Γ-point phonons, permittivity and Born charges with their ground state (22 atoms, 3×3×3 k-mesh, further k-points of its own for the field's response): 37 s on 16 vCPUs (AMD EPYC)."]}}